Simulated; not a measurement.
{"formula": "MgZn3O4", "space_group": "Pmn2_1", "property": "point defect", "of": {"defect": "Zn on Mg's site"}, "method": {"name": "HSE06 supercell at one k-point, with the atoms held where r²SCAN left them after a search in PBEsol, and corrected for its size", "program": "VASP 6.6.1, with our DFT code for the band gap and the permittivities, and pydefect 0.10.1 for the correction", "known_error": "This sort of defect wasn't checked systematically, but donors' levels deeper than 0.1 eV were 0.3 eV from measured ones on average, and anion vacancies' 0.5 eV."}, "notes": ["Charges from +2 to −2 were calculated, in a supercell of 64 atoms whose images lie 10.0 Å apart. There, at one mean-value k-point, away from Γ, VASP relaxed 15 defect structures with PBEsol, and then, with r²SCAN, the best at each charge that the defect held. A relaxation stops, often at its first step in the second functional, once it is predicted to gain under 4 meV more in the first or 8 meV in the second, and that gain is counted. One that runs out of steps may have up to 50 meV left. The size correction (after Kumagai and Oba) uses a static permittivity of 7.6 to 8.5 by axis.", "VASP then ran HSE06 on one of the defect's structures and on the perfect cell, with the atoms held. Those are the states that were stable in r²SCAN or might become so, and the hybrid hasn't tested any other charge. The valence-band top is the perfect cell's highest level, moved by r²SCAN's step from its k-point to the true top, and the gap of 3.2 eV is HSE06's by our DFT code.", "An electron that might trap itself beside it wasn't sought. Only the nearest neighbours are listed, so longer bonds may be left out.", "The remaining notes are on the crystal's structure and ground state.", "The gap of an oxide of Zn, Cd, In or tetravalent Sn in r²SCAN is often half the real one."], "caution": "Some of these results are doubtful; see the notes after them.", "values": {"host_band_gap_eV": 3.2, "stable_charges": [0], "transition_levels": []}, "structure": {"cell": {"a": 6.486, "b": 5.617, "c": 5.187}, "sites": [["Mg", "2a", 0, 0.1659, 0], ["Zn", "2a", 0, 0.8307, 0.4997], ["Zn", "4b", 0.2499, 0.3342, 0.5], ["O", "2a", 0, 0.1657, 0.6195], ["O", "2a", 0, 0.8339, 0.1175], ["O", "4b", 0.2487, 0.3326, 0.1178]], "relaxed_in": "r²SCAN", "starting_structure": "a calculated one from the Alexandria database"}, "ground_state": {"method": "r²SCAN", "program": "our DFT code", "energy_above_hull_meV_per_atom": 24, "magnetic_order": "none"}, "notes_on_the_results": {"notes": ["The defect is neutral at every Fermi level, with no level found in the gap. No positive state was found to be stable in the gap. No negative state was found to be stable in the gap.", "Counting from the valence-band top, the study from r²SCAN's energies, in the same gap, has no level in the gap.", "At a charge of 0, it has 4 O at 1.97 Å, where Mg had 4 O at 1.97 Å.", "HSE06 often makes so wide a gap too narrow, by a few tenths of an eV or, in the widest, by over 2 eV, so levels may lie further from one edge or both than is given, and one just inside the true gap may be missed."]}, "run_times": {"this_property": ["Our DFT code, r²SCAN single point (16 atoms, 48 k-points): 11 s on 4 vCPUs (AMD EPYC).", "Our DFT code, HSE06 single point with band energies (16 atoms, 54 k-points, bands at 1 k-point): 48 s on 16 vCPUs (AMD EPYC).", "Our DFT code, r²SCAN single point with band energies (16 atoms, 108 k-points, bands at 4 k-points): 14 s on 4 vCPUs (AMD EPYC).", "Our DFT code, r²SCAN DFPT Γ-point phonons, permittivity and Born charges with their ground state (16 atoms, 96 k-points, further k-points of its own for the field's response): 77 s on 16 vCPUs (AMD EPYC).", "pydefect, finite-size charge corrections, 14 runs: 2 to 3 s each on 4 vCPUs (AMD EPYC), summing to 29 s.", "Its runs, timed or not, include those on the perfect crystal, and the semilocal search for the defect's structures."]}}